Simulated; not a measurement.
{"material": "Ag(001) on Sr-ended SrMoO₃(001) (cubic perovskite structure)", "family": "metal films on metallic oxides", "design": {"metal": "Ag(001)", "substrate": "SrMoO3(001):Sr"}, "interface": "Ag(001) on Sr-ended SrMoO₃(001) (cubic perovskite structure)", "metal_structure": "fcc", "model": "A clean film on a clean face, at 0 K. It is strained to a common cell with at least six of its atoms to a layer, and never to a smaller one or a multiple of that, even where the two lattices match, so it usually meets the face at many different sites. The work of adhesion is the work to part them, or twice the metal's surface energy if that is less. The contact angle follows from it by the Young–Dupré equation.", "method": "r²SCAN+rVV10 with PAW, in the DFT code. The learned potential PET-MAD searched for the face's reconstruction and the film's placing, and DFT relaxed the lowest that it found, with the ceramic's lower half held and the film's outer layers rigid. There is no dipole correction. Each material's crystal, the ceramic's surface energy and the metal's were calculated once beforehand, and aren't among this design's timed runs. The crystals are from the DFT code, and a surface energy whose method isn't given above is from the DFT code.", "check_against_measurements": {"summary": "No measurement of wetting was found for these crystals, so the values are unchecked. On insulating oxides and halides, the same method's changes were 0.73 J/m² off, against 0.84 for predicting none.", "properties": {}}, "known_limit": "There is no Hubbard U, and no spin unless the metal is a magnet, so the oxide's metal ions at the cut face may be poorly described.", "warnings": ["This face's ending names its highest atoms, or an ionic crystal's highest cation, which needn't make up its whole outer plane."], "work_of_adhesion_J_per_m2": 0.98, "work_to_part_J_per_m2": 0.98, "work_to_part_before_sides_relax_J_per_m2": 1.16, "work_to_part_by_PET_MAD_J_per_m2": 0.72, "given_back_as_sides_relax_J_per_m2": {"film": 0.01, "ceramic": 0.17}, "contact_angle_degrees": 104, "metal_surface_energy_J_per_m2": 1.29, "ceramic_surface_energy_mean_of_both_faces_J_per_m2": 1.56, "first_layer_above_highest_ceramic_atom_angstrom": 2.94, "first_layer_to_nearest_ceramic_atom": {"Ag–Sr": {"least_angstrom": 3.14, "mean_angstrom": 3.39, "film_atoms": 9, "film_atoms_near_the_least": 6, "near_means_within_angstrom": 0.35}, "Ag–O": {"least_angstrom": 2.88, "mean_angstrom": 3.38, "film_atoms": 9, "film_atoms_near_the_least": 2, "near_means_within_angstrom": 0.35}, "Ag–Mo": {"least_angstrom": 4.81, "mean_angstrom": 5.16, "film_atoms": 9, "film_atoms_near_the_least": 5, "near_means_within_angstrom": 0.35}}, "in_the_top_angstrom_of_a_cell_of_the_bare_face": "1 O and 1 Sr", "area_angstrom2": 78.4, "film_principal_strains": [0.0245, 0.0245], "angle_as_laid_between_film_shortest_in_plane_bond_and_face_shortest_repeat_degrees": 26.6, "k_mesh": [3, 3, 1], "crystals": ["SrMoO₃ is indexed in Pm-3m, with a = 3.961 Å, as DFT relaxed it. It started from the Materials Project's entry mp-18747, which PET-MAD relaxed first."], "structure_relaxed_by_PET_MAD": {"cell_angstrom": [[3.961, 7.922, 0.0], [-7.922, 3.961, 0.0], [0.0, 0.0, 29.985]], "elements": ["Sr", "Sr", "Sr", "Sr", "Sr", "O", "O", "O", "O", "O", "Mo", "Mo", "Mo", "Mo", "Mo", "O", "O", "O", "O", "O", "O", "O", "O", "O", "O", "Sr", "Sr", "Sr", "Sr", "Sr", "O", "O", "O", "O", "O", "Mo", "Mo", "Mo", "Mo", "Mo", "O", "O", "O", "O", "O", "O", "O", "O", "O", "O", "Sr", "Sr", "Sr", "Sr", "Sr", "O", "O", "O", "O", "O", "Mo", "Mo", "Mo", "Mo", "Mo", "O", "O", "O", "O", "O", "O", "O", "O", "O", "O", "Ag", "Ag", "Ag", "Ag", "Ag", "Ag", "Ag", "Ag", "Ag", "Ag", "Ag", "Ag", "Ag", "Ag", "Ag", "Ag", "Ag", "Ag", "Ag", "Ag", "Ag", "Ag", "Ag", "Ag", "Ag", "Ag", "Ag", "Ag", "Ag", "Ag", "Ag", "Ag", "Ag", "Ag", "Ag", "Ag"], "positions_angstrom": [[-2.074, 1.892, 15.357], [-1.914, 6.011, 15.337], [-2.013, 9.954, 15.386], [-5.964, 5.916, 15.34], [2.028, 5.84, 15.378], [-4.041, 3.875, 15.334], [-3.976, 7.973, 15.315], [4.007, 7.884, 15.315], [0.094, 4.012, 15.343], [-0.02, 7.95, 15.323], [-3.956, 3.958, 13.423], [-3.956, 7.918, 13.402], [3.958, 7.921, 13.403], [-0.002, 3.959, 13.428], [0.0, 7.92, 13.399], [-1.977, 3.962, 13.453], [-1.979, 7.92, 13.38], [-5.94, 3.969, 13.345], [1.985, 3.953, 13.356], [1.982, 7.921, 13.403], [0.01, 9.898, 13.35], [-3.95, 5.936, 13.433], [-3.958, 9.9, 13.344], [-0.002, 1.98, 13.418], [-0.0, 5.94, 13.384], [-1.984, 1.981, 11.374], [-1.982, 5.933, 11.37], [-1.982, 9.903, 11.385], [-5.946, 5.938, 11.378], [1.974, 5.932, 11.383], [-3.934, 3.981, 11.416], [-3.953, 7.901, 11.406], [-0.014, 0.018, 11.406], [-0.022, 3.954, 11.419], [0.006, 7.914, 11.405], [-3.961, 3.961, 9.437], [-3.961, 7.922, 9.437], [0.0, 0.0, 9.437], [-0.0, 3.961, 9.437], [-0.0, 7.922, 9.437], [-1.98, 3.961, 9.437], [-1.98, 7.922, 9.437], [-5.941, 3.961, 9.437], [1.98, 3.961, 9.437], [1.98, 7.922, 9.437], [-3.961, 1.98, 9.437], [-3.961, 5.941, 9.437], [-3.961, 9.902, 9.437], [-0.0, 1.98, 9.437], [0.0, 5.941, 9.437], [-1.98, 1.98, 7.331], [-1.98, 5.941, 7.331], [-1.98, 9.902, 7.331], [-5.941, 5.941, 7.331], [1.981, 5.941, 7.331], [-3.96, 3.96, 7.475], [-3.96, 7.921, 7.475], [-3.96, 11.882, 7.475], [0.001, 3.96, 7.475], [0.001, 7.921, 7.475], [-3.96, 3.961, 5.55], [-3.96, 7.922, 5.55], [-7.921, 3.961, 5.55], [0.0, 3.961, 5.55], [0.0, 7.922, 5.55], [-1.98, 3.96, 5.5], [-1.98, 7.921, 5.5], [-5.941, 3.96, 5.5], [-5.941, 7.921, 5.5], [1.981, 7.921, 5.5], [0.0, 9.902, 5.501], [-3.961, 5.941, 5.501], [-3.961, 9.902, 5.501], [0.0, 1.98, 5.501], [0.0, 5.941, 5.501], [-2.602, 12.449, 18.445], [0.073, 11.129, 18.38], [-5.213, 13.768, 18.517], [-3.911, 9.808, 18.454], [-1.273, 8.464, 18.432], [-6.532, 11.163, 18.44], [-1.25, 15.091, 18.443], [1.355, 13.774, 18.518], [-3.922, 16.416, 18.342], [-3.234, 14.453, 20.421], [-0.62, 13.089, 20.428], [2.04, 11.791, 20.428], [-4.562, 11.778, 20.45], [-1.91, 10.465, 20.407], [0.698, 9.155, 20.427], [-5.909, 9.145, 20.404], [-3.25, 7.838, 20.447], [-0.587, 6.495, 20.418], [-2.586, 12.446, 22.447], [0.055, 11.125, 22.447], [-5.227, 13.766, 22.447], [-3.906, 9.805, 22.447], [-1.266, 8.485, 22.447], [-6.547, 11.125, 22.447], [-1.266, 15.086, 22.447], [1.375, 13.766, 22.447], [-3.906, 16.407, 22.447], [-3.246, 14.426, 24.485], [-0.606, 13.106, 24.485], [2.035, 11.786, 24.485], [-4.566, 11.786, 24.485], [-1.926, 10.465, 24.485], [0.715, 9.145, 24.485], [-5.887, 9.145, 24.485], [-3.246, 7.824, 24.485], [-0.606, 6.504, 24.485]]}, "structure_relaxed_by_DFT": {"cell_angstrom": [[3.961, 7.922, 0.0], [-7.922, 3.961, 0.0], [0.0, 0.0, 29.985]], "elements": ["Sr", "Sr", "Sr", "Sr", "Sr", "O", "O", "O", "O", "O", "Mo", "Mo", "Mo", "Mo", "Mo", "O", "O", "O", "O", "O", "O", "O", "O", "O", "O", "Sr", "Sr", "Sr", "Sr", "Sr", "O", "O", "O", "O", "O", "Mo", "Mo", "Mo", "Mo", "Mo", "O", "O", "O", "O", "O", "O", "O", "O", "O", "O", "Sr", "Sr", "Sr", "Sr", "Sr", "O", "O", "O", "O", "O", "Mo", "Mo", "Mo", "Mo", "Mo", "O", "O", "O", "O", "O", "O", "O", "O", "O", "O", "Ag", "Ag", "Ag", "Ag", "Ag", "Ag", "Ag", "Ag", "Ag", "Ag", "Ag", "Ag", "Ag", "Ag", "Ag", "Ag", "Ag", "Ag", "Ag", "Ag", "Ag", "Ag", "Ag", "Ag", "Ag", "Ag", "Ag", "Ag", "Ag", "Ag", "Ag", "Ag", "Ag", "Ag", "Ag", "Ag"], "positions_angstrom": [[-2.063, 1.956, 15.316], [-1.903, 5.985, 15.316], [-2.0, 9.944, 15.348], [-5.955, 5.933, 15.319], [2.019, 5.885, 15.34], [-4.03, 3.864, 15.327], [-3.992, 7.988, 15.305], [4.021, 7.864, 15.305], [0.068, 4.033, 15.338], [-0.024, 7.943, 15.31], [-3.958, 3.962, 13.398], [-3.958, 7.918, 13.39], [3.959, 7.925, 13.392], [-0.001, 3.962, 13.401], [0.001, 7.922, 13.382], [-1.98, 3.963, 13.409], [-1.982, 7.92, 13.353], [-5.941, 3.97, 13.315], [1.982, 3.953, 13.329], [1.983, 7.922, 13.379], [0.005, 9.9, 13.319], [-3.955, 5.939, 13.411], [-3.962, 9.902, 13.308], [-0.007, 1.983, 13.402], [-0.001, 5.945, 13.344], [-1.981, 1.983, 11.38], [-1.979, 5.94, 11.378], [-1.982, 9.905, 11.393], [-5.942, 5.941, 11.384], [1.982, 5.938, 11.39], [-3.939, 3.984, 11.391], [-3.953, 7.897, 11.386], [-0.016, 0.022, 11.386], [-0.018, 3.947, 11.393], [0.007, 7.916, 11.383], [-3.961, 3.961, 9.437], [-3.961, 7.922, 9.437], [0.0, 0.0, 9.437], [0.0, 3.961, 9.437], [0.0, 7.922, 9.437], [-1.98, 3.961, 9.437], [-1.98, 7.922, 9.437], [-5.941, 3.961, 9.437], [1.98, 3.961, 9.437], [1.98, 7.922, 9.437], [-3.961, 1.98, 9.437], [-3.961, 5.941, 9.437], [-3.961, 9.902, 9.437], [0.0, 1.98, 9.437], [0.0, 5.941, 9.437], [-1.98, 1.98, 7.331], [-1.98, 5.941, 7.331], [-1.98, 9.902, 7.331], [-5.941, 5.941, 7.331], [1.981, 5.941, 7.331], [-3.96, 3.96, 7.475], [-3.96, 7.921, 7.475], [-3.96, 11.882, 7.475], [0.001, 3.96, 7.475], [0.001, 7.921, 7.475], [-3.96, 3.961, 5.55], [-3.96, 7.922, 5.55], [-7.921, 3.961, 5.55], [0.0, 3.961, 5.55], [0.0, 7.922, 5.55], [-1.98, 3.96, 5.5], [-1.98, 7.921, 5.5], [-5.941, 3.96, 5.5], [-5.941, 7.921, 5.5], [1.981, 7.921, 5.5], [0.0, 9.902, 5.501], [-3.961, 5.941, 5.501], [-3.961, 9.902, 5.501], [0.0, 1.98, 5.501], [0.0, 5.941, 5.501], [-2.603, 12.451, 18.297], [0.063, 11.141, 18.204], [-5.222, 13.756, 18.369], [-3.909, 9.808, 18.298], [-1.272, 8.47, 18.284], [-6.54, 11.143, 18.304], [-1.247, 15.085, 18.301], [1.367, 13.776, 18.378], [-3.916, 16.398, 18.178], [-3.238, 14.449, 20.245], [-0.617, 13.089, 20.253], [2.039, 11.787, 20.246], [-4.562, 11.775, 20.276], [-1.91, 10.469, 20.222], [0.694, 9.16, 20.247], [-5.906, 9.141, 20.224], [-3.247, 7.842, 20.274], [-0.587, 6.492, 20.244], [-2.586, 12.448, 22.229], [0.055, 11.127, 22.229], [-5.227, 13.768, 22.229], [-3.906, 9.807, 22.229], [-1.266, 8.487, 22.229], [-6.547, 11.127, 22.229], [-1.266, 15.088, 22.229], [1.375, 13.768, 22.229], [-3.906, 16.408, 22.229], [-3.246, 14.428, 24.267], [-0.606, 13.108, 24.267], [2.035, 11.787, 24.267], [-4.566, 11.787, 24.267], [-1.926, 10.467, 24.267], [0.715, 9.147, 24.267], [-5.887, 9.147, 24.267], [-3.246, 7.826, 24.267], [-0.606, 6.506, 24.267]]}, "run_times": ["search of a film's placings with PET-MAD (111 atoms): 83 s on 16 vCPUs (AMD EPYC).", "r²SCAN+rVV10 relaxation of a slab, 5 runs (36 to 111 atoms): 53 to 411 s each on 16 vCPUs (AMD EPYC).", "r²SCAN+rVV10 relaxation of a joined cell (111 atoms): 250 s on 16 vCPUs (AMD EPYC).", "r²SCAN+rVV10 relaxation of a bare slab, 2 runs (75 atoms): 160 to 413 s each on 16 vCPUs (Intel Xeon).", "r²SCAN+rVV10 relaxation of a bare film in the DFT code, 2 runs (36 atoms): 75 to 80 s each on 16 vCPUs (AMD EPYC)."]}